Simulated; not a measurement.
{"formula": "Sr3Ni3Ga4", "space_group": "R3m", "property": "Bader charges", "method": {"name": "r²SCAN, with Bader's analysis of the density", "program": "our DFT code", "known_error": "In our tests on over 100 crystals, our DFT code's and VASP's mean charges of an element differed by 0.01 e in the median, and by about 0.3 e at most, in perchlorates, where our DFT code's match a calculation with all the electrons."}, "notes": ["Sites are numbered by element in the order of the structure's list, and are given only where an element's atoms differ by 0.05 e or more.", "A Bader charge is not an oxidation state: in a salt it's usually smaller, and in an alloy it also counts how the atoms share the space.", "Our own script averages the atoms' charges, and gives any maximum of the density on a bond between two like atoms of a non-metal or metalloid to those atoms.", "Electrons between the atoms, as in an electride, count as an atom's unless the density has a maximum there."], "values": {"mean_charges_e": {"Sr": 1.32, "Ni": -0.64, "Ga": -0.51}, "charges_of_unlike_sites_e": {"Ga1": -0.78, "Ga2": -0.42}, "mean_basin_volumes_Å3": {"Sr": 20.4, "Ni": 18.0, "Ga": 24.4}}, "structure": {"cell": {"a": 10.31, "c": 6.942}, "sites": [["Sr", "9b", 0.1321, 0.8679, 0], ["Ni", "9b", 0.2494, 0.7506, 0.3217], ["Ga", "3a", 0, 0, 0.349], ["Ga", "9b", 0.1371, 0.8629, 0.4979]], "relaxed_in": "r²SCAN", "starting_structure": "a calculated one from the Open Quantum Materials Database"}, "ground_state": {"method": "r²SCAN", "program": "our DFT code", "energy_above_hull_meV_per_atom": 0, "magnetic_order": "none"}, "run_times": {"this_property": ["Our DFT code, r²SCAN single point with Bader charges (10 atoms, 448 k-points): 49 s on 4 vCPUs (AMD EPYC)."]}}